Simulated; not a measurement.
{"formula": "Sr3Cu2In9", "space_group": "Immm", "property": "electric field gradients and quadrupole couplings", "method": {"name": "r²SCAN", "program": "dft", "known_error": "In our tests on 74 crystals, 83 quadrupole couplings of various elements lay typically 10% from the measured ones, and within 25% four times in five, though small ones can be far off."}, "notes": ["The gradients are for atoms at rest. Vzz is the tensor's principal value of largest size. A coupling is the size of eQVzz/h, for the isotope's tabulated quadrupole moment Q (Stone, IAEA, INDC(NDS)-0833, 2021). A site's number counts its element's sites in the structure's order.", "Spin–orbit coupling is left out, which can move the gradients at and beside In. In our tests it moved some heavy elements' by next to nothing, and Bi's in Bi₂Se₃ by over half."], "values": {"sites": {"Sr1": {"Vzz_1e21_V_per_m2": 0.85, "asymmetry": 0.66, "isotope": "87Sr", "quadrupole_coupling_size_MHz": 6.26, "highest_NQR_line_MHz": 1.01}, "Sr2": {"Vzz_1e21_V_per_m2": 2.02, "asymmetry": 0.01, "isotope": "87Sr", "quadrupole_coupling_size_MHz": 14.9, "highest_NQR_line_MHz": 2.48}, "Cu": {"Vzz_1e21_V_per_m2": -0.98, "asymmetry": 0.32, "Vzz_axis": "along c", "isotope": "63Cu", "quadrupole_coupling_size_MHz": 5.24, "highest_NQR_line_MHz": 2.66}, "In1": {"Vzz_1e21_V_per_m2": -7.94, "asymmetry": 0.15, "isotope": "115In", "quadrupole_coupling_size_MHz": 148, "highest_NQR_line_MHz": 24.7}, "In2": {"Vzz_1e21_V_per_m2": 7.57, "asymmetry": 0.38, "isotope": "115In", "quadrupole_coupling_size_MHz": 141, "highest_NQR_line_MHz": 23.3}, "In3": {"Vzz_1e21_V_per_m2": 4.77, "asymmetry": 0.27, "isotope": "115In", "quadrupole_coupling_size_MHz": 89.0, "highest_NQR_line_MHz": 14.7}}}, "structure": {"cell": {"a": 4.736, "b": 11.131, "c": 13.618}, "sites": [["Sr", "2a", 0, 0, 0], ["Sr", "4i", 0, 0, 0.314], ["Cu", "4h", 0, 0.2214, 0.5], ["In", "2d", 0.5, 0, 0.5], ["In", "8l", 0, 0.2815, 0.127], ["In", "8l", 0, 0.3672, 0.3409]], "relaxed_in": "r²SCAN", "starting_structure": "a calculated one from the Alexandria database"}, "ground_state": {"method": "r²SCAN", "program": "dft", "energy_above_hull_meV_per_atom": 59, "magnetic_order": "none"}, "notes_on_the_results": {"notes": ["By Löwdin's projections, Cu's d orbitals hold 9.77 electrons, and dxy + dx²−y² − (dxz + dyz)/2 − dz² is +0.02, with z along the axis of Vzz. These counts move charge from anions to cations, so they compare only between sites with like neighbours, and to about 0.03 electron. A positive imbalance makes Vzz more positive, but uneven p orbitals, which aren't counted, often outweigh it.", "At Sr1, Sr2, In1, In2 and In3, a coarser mesh of k-points may change the gradient by up to a quarter, or by 0.04 × 10²¹ V/m² where it is small."]}, "run_times": {"this_property": ["r²SCAN single point with electric field gradients, 2 runs (14 atoms): 14 s (288 k-points) and 24 s (640 k-points) on 16 vCPUs (AMD EPYC).", "r²SCAN single point (14 atoms, 288 k-points): 32 s on 16 vCPUs (Intel Xeon).", "Together these used 19 vCPU-minutes."]}}